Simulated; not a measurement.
{"formula": "CaPt4Bi12", "space_group": "Im-3", "property": "electric field gradients and quadrupole couplings", "method": {"name": "r²SCAN+rVV10", "program": "dft", "known_error": "These runs use's own PAW data, which differ from the ground state's."}, "notes": ["Spin–orbit coupling is left out, which can move the gradients at and beside Pt and Bi. In our tests it moved some heavy elements' by next to nothing, and Bi's in Bi₂Se₃ by over half.", "We haven't compared a gradient at Pt with measurement, so the known error doesn't cover it."], "caution": "Some of these results are doubtful; see the notes after them.", "structure": {"cell": {"a": 9.913}, "sites": [["Ca", "2a", 0, 0, 0], ["Pt", "8c", 0.25, 0.25, 0.25], ["Bi", "24g", 0, 0.1576, 0.3361]], "relaxed_in": "r²SCAN+rVV10", "starting_structure": "a calculated one from the Alexandria database"}, "values": {"sites": {"Ca": {"Vzz_1e21_V_per_m2": 0.0}, "Pt": {"Vzz_1e21_V_per_m2": 1.21, "asymmetry": 0.0}, "Bi": {"Vzz_1e21_V_per_m2": -10.5, "asymmetry": 0.72, "Vzz_axis": "along ⟨100⟩", "isotope": "209Bi", "quadrupole_coupling_size_MHz": 107, "highest_NQR_line_MHz": 17.1}}}, "ground_state": {"method": "r²SCAN+rVV10", "program": "dft", "energy_above_hull_meV_per_atom": 61, "magnetic_order": "none"}, "notes_on_the_results": {"notes": ["The gradients are for atoms at rest. Vzz is the tensor's principal value of largest size. A coupling is the size of eQVzz/h, for the isotope's tabulated quadrupole moment Q (Stone, IAEA, INDC(NDS)-0833, 2021, and for Bi arXiv:2503.19488).", "By Löwdin's projections in the DFT code, Bi's p orbital along the axis of Vzz holds 1.09 electrons, and the two across it 1.05 each on average. These counts move charge from anions to cations, so they compare only between sites with like neighbours, and to about 0.03 electron. In our tests an imbalance of under 0.2 electron followed the gradient poorly.", "The gradient at Pt is what is left of large parts that cancel.", "At Pt, a coarser mesh of k-points may change the gradient by up to a quarter, or by 0.04 × 10²¹ V/m² where it is small."]}, "run_times": {"this_property": ["r²SCAN+rVV10 single point with electric field gradients (17 atoms, 8×8×8 k-mesh): 2.2 min on 4 vCPUs (Intel Xeon).", "r²SCAN+rVV10 single point with electric field gradients on a coarser k-mesh as a check (17 atoms, 6×6×6 k-mesh): 90 s on 4 vCPUs (Intel Xeon).", "r²SCAN+rVV10 single point (17 atoms, 6×6×6 k-mesh): 13 s on 16 vCPUs (AMD EPYC).", "Together these used 18 vCPU-minutes."]}}